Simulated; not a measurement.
{"formula": "CrNb3S6", "space_group": "P6_322", "property": "vacancy", "of": {"defect": "S vacancy", "charge": 0}, "method": {"name": "r²SCAN supercell, relaxed in a fixed cell", "program": "dft", "known_error": "In 25 pure metals the vacancy's energy was 0.3 eV from the measured one on average and up to 1.1 eV off; no alloy or metallic compound was checked, and of magnetic compounds only two oxides, whose O vacancies were 0.3 and 0.9 eV too high."}, "notes": ["It is in a ferromagnetic supercell of 60 atoms that repeats every 10.0 Å.", "In the compound the chemical potential of S is at most its element's, and wherever it is lower, the vacancy costs less by as much.", "The remaining notes are on the crystal's structure and ground state.", "Without a U, r²SCAN can turn an insulating sulfide or selenide with moments into a metal, as r²SCAN did GaV₄S₈ in our tests, though most such metals had no gap in HSE06 either.", "r²SCAN can give a metal moments that are too large, or that the real one lacks, and can choose the wrong order."], "structure": {"cell": {"a": 5.786, "c": 12.206}, "sites": [["Cr", "2c", "1/3", "2/3", 0.25], ["Nb", "2a", 0, 0, 0], ["Nb", "4f", "1/3", "2/3", 0.5036], ["S", "12i", 0.0035, 0.3349, 0.1288]], "relaxed_in": "r²SCAN", "starting_structure": "a calculated one from the Materials Project"}, "values": {"formation_energy_with_its_atom_put_in_its_element_eV": 3.67, "the_same_with_no_atom_moved_eV": 3.79, "element_as": "orthorhombic S₈ (space group Fddd)", "change_of_net_moment_muB": 0.1}, "ground_state": {"method": "r²SCAN", "program": "dft", "energy_above_hull_meV_per_atom": 0, "magnetic_order": "ferromagnetic"}, "notes_on_the_results": {"notes": ["Relaxing moves the nearest atoms: 1 Cr by under 0.01 Å; 3 Nb by under 0.01 Å on average.", "A learned potential (PET-OMat) gave DFT its first guess, and found no other low minimum by pushing the atoms around this vacancy."]}, "run_times": {"this_property": ["The learned potential PET-OMat, relaxations of a supercell with a vacancy (59 atoms, 1 defect position): 20 s on 16 vCPUs (Intel Xeon).", "r²SCAN relaxation in a fixed cell, 2 runs (3×3×3 k-mesh, spin-polarised, 4 steps): 1.9 min (60 atoms) and 2.1 min (59 atoms) on 16 vCPUs (AMD EPYC).", "r²SCAN single point, 3 runs (spin-polarised): from 25 s (20 atoms, 540 k-points) to 7.7 min (59 atoms, 180 k-points) on 16 vCPUs (AMD EPYC), summing to 9.4 min.", "r²SCAN single point (20 atoms, 81 k-points, spin-polarised): 34 s on 4 vCPUs (AMD EPYC).", "Together these used 3.7 vCPU-hours.", "Its runs, timed or not, include those on the perfect crystal, but not any shared ones behind its element's energy."]}}